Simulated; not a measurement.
{"formula": "CaY2Zn9", "space_group": "R-3m", "property": "relaxed structure and formation energy", "method": {"name": "r²SCAN", "program": "dft", "known_error": "On alloys and other crystals with few anions or none in our tests, it missed measured formation enthalpies by 0.05 eV per atom and volumes by 1.5% on average. Its competing phases and elements may have used any of our builds. Put on one zero, their energies agreed within 0.13 meV per atom in nine of ten, but about one magnetic run in fifty ended in another state."}, "notes": ["A learned potential took the relaxation's first steps, and DFT finished it. No distortion of lower symmetry was looked for, except any that an order of spins or orbitals brings, so the crystal may be unstable against one.", "The hull is built from a list of measured and predicted phases of these elements, in the same method. Most of those were relaxed by a learned potential and then loosely by DFT, which in a few left the potential's cell as it was.", "In our tests the cohesive energies of 22 transition metals missed by 0.4 eV per atom on average, and a compound carries its elements' errors in proportion.", "The states at the Fermi level are averaged over about 0.1 eV.", "A label such as Zn1 counts that element's sites, in the structure's order.", "The formation energy is relative to fcc Ca, hcp Y (ferromagnetic in r²SCAN, unlike the real metal; the moments lower that metal by about 40 meV per Y atom) and hcp Zn.", "Our list of phases has no other structure of this formula, so none was compared."], "structure": {"cell": {"a": 5.419, "c": 25.479}, "sites": [["Ca", "3a", 0, 0, 0], ["Y", "6c", 0, 0, 0.1421], ["Zn", "3b", 0, 0, 0.5], ["Zn", "6c", 0, 0, 0.335], ["Zn", "18h", 0.1638, 0.8362, 0.2508]], "relaxed_in": "r²SCAN", "before_relaxation": {"source": "a calculated one from the Alexandria database", "space_group": "R-3m", "cell": {"a": 5.503, "c": 25.638}, "sites": [["Ca", "3a", 0, 0, 0], ["Y", "6c", 0, 0, 0.1416], ["Zn", "3b", 0, 0, 0.5], ["Zn", "6c", 0, 0, 0.3353], ["Zn", "18h", 0.1631, 0.8369, 0.2502]]}}, "values": {"formation_energy_eV_per_atom": -0.331, "energy_above_hull_meV_per_atom": 38, "cohesive_energy_eV_per_atom": 2.3, "band_gap_eV": 0.0, "states_at_fermi_level_per_eV_per_atom": 0.5, "unenhanced_sommerfeld_coefficient_mJ_per_K2_per_mol_of_atoms": 1.18, "density_g_per_cm3": 6.2, "volume_Å3_per_atom": 18.0, "magnetic_order": "none", "dimensions_of_bonding": 3, "is_polar": false, "nearest_neighbours_Å": {"Zn–Zn": 2.6, "Y–Zn": 3.11, "Ca–Zn": 3.13}, "neighbours": {"Ca": "18 Zn (6 at 3.13 and 12 at 3.43 Å) and 2 Y at 3.62 Å", "Y": "12 Zn (6 at 3.11, 3 at 3.17 and 3 at 3.19 Å), 3 Y at 3.37 Å and 1 Ca at 3.62 Å", "Zn1": "6 Zn at 2.67 Å and 6 Y at 3.19 Å [icosahedron]", "Zn2": "9 Zn (3 at 2.60, 3 at 2.64 and 3 at 3.13 Å) and 3 Ca at 3.13 Å", "Zn3": "7 Zn at 2.60 to 2.76 Å, 3 Y (2 at 3.11 and 1 at 3.17 Å) and 2 Ca at 3.43 Å [icosahedron]"}, "lowest_mixture_of_other_formulas": [{"formula": "Y3Zn11", "space_group": "Immm", "share_of_atoms": 0.583, "formation_energy_eV_per_atom": -0.381, "structure_is_from": "the Materials Project"}, {"formula": "CaZn2", "space_group": "Imma", "share_of_atoms": 0.25, "formation_energy_eV_per_atom": -0.318, "structure_is_from": "the Materials Project"}, {"formula": "YZn3", "space_group": "Pnma", "share_of_atoms": 0.167, "formation_energy_eV_per_atom": -0.407, "structure_is_from": "the Materials Project"}], "energy_above_that_mixture_meV_per_atom": 38}, "notes_on_the_results": {"notes": ["No lower state came from starting with parallel or opposed spins."]}, "run_times": {"relaxation_and_ground_state": ["The learned potential PET-MAD, first guess at the structure, which DFT may not use (12 atoms): 13 s on 4 vCPUs (AMD EPYC).", "r²SCAN single point, 8 runs (12 atoms): from 9 s (200 k-points, light settings) to 32 s (196 k-points, spin-polarised, light settings) on 4 vCPUs (AMD EPYC), summing to 2.6 min.", "r²SCAN single point, 4 runs (24 atoms, spin-polarised, light settings): from 13 s (98 k-points) to 23 s (100 k-points) on 16 vCPUs (AMD EPYC), summing to 68 s.", "r²SCAN relaxation (12 atoms, 196 k-points, 5 steps): 11 s on 16 vCPUs (AMD EPYC).", "r²SCAN single point with band energies (12 atoms, 242 k-points, bands at 150 k-points): 14 s on 16 vCPUs (AMD EPYC).", "Together these used 36 vCPU-minutes."]}}